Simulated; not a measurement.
{"formula": "Ba2Ag3ZnSn4", "space_group": "P-4m2", "property": "Bader charges", "method": {"name": "r²SCAN, with Bader's analysis of the density", "program": "our DFT code", "known_error": "In our tests on over 100 crystals, our DFT code's and VASP's mean charges of an element differed by 0.01 e in the median, and by about 0.3 e at most, in perchlorates, where our DFT code's match a calculation with all the electrons."}, "notes": ["Sites are numbered by element in the order of the structure's list, and are given only where an element's atoms differ by 0.05 e or more.", "A Bader charge is not an oxidation state: in a salt it's usually smaller, and in an alloy it also counts how the atoms share the space.", "Our own script averages the atoms' charges, and gives any maximum of the density on a bond between two like atoms of a non-metal or metalloid to those atoms.", "Electrons between the atoms, as in an electride, count as an atom's unless the density has a maximum there.", "The values leave out spin–orbit coupling."], "values": {"mean_charges_e": {"Ba": 1.28, "Ag": -0.52, "Zn": -0.04, "Sn": -0.24}, "charges_of_unlike_sites_e": {"Ag1": -0.44, "Ag2": -0.56, "Sn1": -0.09, "Sn2": -0.09, "Sn3": -0.39}, "mean_basin_volumes_Å3": {"Ba": 27.9, "Ag": 24.5, "Zn": 19.8, "Sn": 29.0}}, "structure": {"cell": {"a": 4.758, "c": 11.708}, "sites": [["Ba", "2g", 0, 0.5, 0.2429], ["Ag", "1a", 0, 0, 0], ["Ag", "2g", 0, 0.5, 0.6363], ["Zn", "1b", 0.5, 0.5, 0], ["Sn", "1c", 0.5, 0.5, 0.5], ["Sn", "1d", 0, 0, 0.5], ["Sn", "2g", 0, 0.5, 0.8739]], "relaxed_in": "r²SCAN", "starting_structure": "a calculated one from the Alexandria database"}, "ground_state": {"method": "r²SCAN", "program": "our DFT code", "energy_above_hull_meV_per_atom": 16, "magnetic_order": "none"}, "run_times": {"this_property": ["Our DFT code, r²SCAN single point with Bader charges (10 atoms, 384 k-points): 35 s on 4 vCPUs (AMD EPYC)."]}}